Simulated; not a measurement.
{"formula": "BaRh2F12", "space_group": "P-1", "property": "band gap", "method": {"name": "HSE06, without phonons or spin–orbit coupling", "program": "dft", "known_error": "In our one test on a magnet of a 4d or 5d metal HSE06's gap was about 2 eV wider than the measured one, and in 44 magnetic insulators of 3d metals it missed by 0.7 eV on average."}, "notes": ["Whether the gap is direct is judged in the zone of the magnetic cell, which is twice as large as the crystal's primitive cell and folds its bands.", "The remaining notes are on the crystal's structure and ground state.", "r²SCAN+rVV10 can choose the wrong magnetic order, or give one to a crystal that really has none."], "caution": "The crystal's structure or ground state is in some doubt; see the notes after the results.", "structure": {"cell": {"a": 4.837, "b": 4.894, "c": 8.733, "alpha": 92.15, "beta": 101.95, "gamma": 97.28}, "sites": [["Ba", "1a", 0, 0, 0], ["Rh", "2i", 0.3125, 0.3946, 0.7238], ["F", "2i", 0.0444, 0.8254, 0.3061], ["F", "2i", 0.1541, 0.6783, 0.6216], ["F", "2i", 0.2242, 0.5344, 0.9108], ["F", "2i", 0.3326, 0.3762, 0.225], ["F", "2i", 0.3949, 0.2375, 0.5521], ["F", "2i", 0.4629, 0.1116, 0.8507]], "relaxed_in": "r²SCAN+rVV10", "starting_structure": "a calculated one from the Open Quantum Materials Database"}, "values": {"band_gap_eV": 2.02, "gap_type": "indirect, but nearly direct", "least_direct_gap_eV": 2.03}, "ground_state": {"method": "r²SCAN+rVV10", "program": "dft", "energy_above_hull_meV_per_atom": 0, "band_gap_eV": 0.3, "magnetic_order": "antiferromagnetic", "kind_of_order_is_decided_in_this_method": false}, "notes_on_the_results": {"notes": ["The remaining notes are on the crystal's structure and ground state.", "The crystal's relaxation began in space group P1 with 15 atoms in the primitive cell, and ended within 0.03 Å of the higher symmetry of space group P-1.", "The magnetic order is undecided, since the lowest states are too close to rank with confidence.", "The ground state leaves out spin–orbit coupling, which is strong on Rh, and can change or remove the moments, and with them the order and any gap."]}, "run_times": {"this_property": ["HSE06 single point with band energies (30 atoms, 30 k-points, bands at 10 k-points, spin-polarised): 2.3 min on 32 vCPUs (AMD EPYC)."]}}